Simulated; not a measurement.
{"formula": "Y2Pt3Al", "space_group": "P6_3/mmc", "property": "plasma frequency and Fermi velocity", "method": {"name": "r²SCAN", "program": "The DFT code and BoltzTraP2 26.3.1", "known_error": "In our tests on 28 metals, its plasma frequencies missed the measured ones by 13% in the median and were mostly too high, most of all in the magnets Fe and FeSn, at 1.7 and 2.6 times the measured."}, "notes": ["BoltzTraP2 interpolated the bands from 9384 irreducible k-points. The sums over the Fermi surface are at 300 K, without spin–orbit coupling. The plasma frequency is Drude's, unscreened. All electrons are taken to have one mean free path λ, which isn't calculated. Correlations that make electrons heavier are left out."], "structure": {"cell": {"a": 5.549, "c": 8.299}, "sites": [["Y", "4f", "1/3", "2/3", 0.0602], ["Pt", "6h", 0.832, 0.664, 0.25], ["Al", "2a", 0, 0, 0]], "relaxed_in": "r²SCAN", "starting_structure": "a calculated one from the Alexandria database"}, "values": {"plasma_frequency_eV": 3.47, "rms_fermi_velocity_1e5_m_per_s": 4.21, "resistivity_times_mean_free_path_1e-16_ohm_m2": 18.6, "lowest_plasma_frequency_eV": 2.79, "highest_plasma_frequency_eV": 4.52, "resistivity_times_mean_free_path_along_best_axis_1e-16_ohm_m2": 11.5, "resistivity_times_mean_free_path_along_worst_axis_1e-16_ohm_m2": 27.0}, "ground_state": {"method": "r²SCAN", "program": "dft", "energy_above_hull_meV_per_atom": 49, "magnetic_order": "none"}, "notes_on_the_results": {"notes": ["The plasma frequency is 2.79 eV in the ab plane and 4.52 along c, with a root mean square of 3.47. On their own k-mesh, these sums have 0.48 states per eV and atom at the Fermi level.", "The resistivity times λ is 27.0 × 10⁻¹⁶ Ω m² in the ab plane and 11.5 along c, with a harmonic mean of 18.6."]}, "run_times": {"this_property": ["r²SCAN single point with band energies (12 atoms, 245 k-points, bands at 48 k-points): 29 s on 4 vCPUs (Intel Xeon).", "r²SCAN single point with band energies, 22 runs (12 atoms, 245 k-points): from 8 s (bands at 95 k-points) to 74 s (bands at 1,178 k-points) on 16 vCPUs, summing to 12 min.", "BoltzTraP2, band interpolation and Boltzmann transport, 5 runs (12 atoms, 7 bands): from 4 s (48 irreducible k-points) to 14 s (1,296 irreducible k-points) on 4 vCPUs (Intel Xeon), summing to 32 s.", "BoltzTraP2, band interpolation and Boltzmann transport, 2 runs (12 atoms, 7 bands): 64 s (3,536 irreducible k-points) and 11 min (9,384 irreducible k-points) on 32 vCPUs (AMD EPYC).", "Together these used 9.5 vCPU-hours."]}}